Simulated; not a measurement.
{"formula": "SrRh0.5Ir1.5", "space_group": "Fd-3m", "property": "random alloy", "of": {"alloy": "Sr(Rh1-xIrx)2", "x": 0.75}, "method": {"name": "r²SCAN on a special quasirandom cell of 48 atoms, at 0 K and without the entropy of mixing", "program": "The DFT code, and icet 4.0 for the arrangement", "known_error": "We have no test on such alloys, and in our tests on eight alloys of two metals, the mixing energy missed the measured or fitted one by 17 meV per atom on average, and by 48 in Cu–Au."}, "notes": ["The distances are means over each shared site's 6 nearest atoms.", "The formation energy is relative to fcc Sr (ferromagnetic in r²SCAN, unlike the real metal; the moments lower that metal by about 8 meV per Sr atom), fcc Ir and fcc Rh."], "structure": {"origin_choice": 2, "cell": {"a": 7.707}, "sites": [["Sr", "8a", 0.125, 0.125, 0.125], [{"Rh": 0.25, "Ir": 0.75}, "16d", 0.5, 0.5, 0.5]], "relaxed_in": "r²SCAN", "starting_structure": "one between the relaxed SrRh2 and SrIr2, both begun in the structure of SrRh2, which is a measured one from the Crystallography Open Database"}, "values": {"mixing_energy_meV_per_atom": -7.1, "interaction_parameter_eV_per_shared_site": -0.057, "formation_energy_eV_per_atom": -0.322, "net_spin_moment_μB_per_atom": 0.0, "density_g_per_cm3": 12.4, "volume_Å3_per_atom": 19.07, "volume_above_vegards_law_percent": 0.3, "mean_nearest_neighbour_distances_Å": {"Rh–Rh": 2.74, "Rh–Ir": 2.75, "Ir–Ir": 2.71}}, "ground_state": {"method": "r²SCAN", "program": "dft", "energy_above_hull_meV_per_atom": 32}, "notes_on_the_results": {"notes": ["Among measured and predicted phases the hull is of SrIr2 (P4_132) and SrRh2 (Fd-3m), and lies 39 meV per atom below the end members in this structure, from which the mixing energy is taken.", "The mixing energy takes the end members on their usual meshes, and would be −8.2 meV per atom with them on the cell's own k-points. In our tests on small cells of metals, the k-points left errors of up to 4 meV per atom in the mixing energy.", "The cell's spins were started in the ferromagnetic order that was found for SrIr2, but any on Rh as they lie in SrRh2. No other start was tried, so a lower state may exist, and a real alloy's spins may be disordered. The mixing energy is taken from each end member's own lowest state, which for SrRh2 is ferromagnetic.", "The cell ended with next to no moment.", "The structure is the supercell's average, in SrRh2's symmetry, and the atoms lie up to 0.15 Å from its sites. A learned potential took the relaxation's first steps, and DFT finished it.", "Another structure of this formula, one from Alexandria in space group R-3m, lies 2 meV per atom below the crystal, which counts as a tie, and has nearly the same volume."]}, "run_times": {"this_property": ["The learned potential PET-MAD, first guess at the structure, which DFT may not use, 2 runs (6 atoms): 11 s each on 4 vCPUs (AMD EPYC).", "r²SCAN single point, 11 runs: from 5 s (6 atoms, 7×7×7 k-mesh, light settings) to 26 s (12 atoms, 216 k-points, spin-polarised, light settings) on 4 vCPUs (AMD EPYC), summing to 2.1 min.", "r²SCAN single point (12 atoms, 256 k-points, spin-polarised, light settings): 9 s on 16 vCPUs (AMD EPYC).", "r²SCAN relaxation (6 atoms, 7×7×7 k-mesh, spin-polarised, 4 steps): 11 s on 4 vCPUs (AMD EPYC).", "r²SCAN single point with band energies (6 atoms, 9×9×9 k-mesh, bands at 72 k-points, spin-polarised): 14 s on 4 vCPUs (AMD EPYC).", "r²SCAN single point, 12 runs: from 6 s (6 atoms, 7×7×7 k-mesh, light settings) to 41 s (12 atoms, 216 k-points, spin-polarised, light settings) on 4 vCPUs (Intel Xeon), summing to 3.8 min.", "r²SCAN single point, 2 runs: 26 s (12 atoms, 256 k-points, spin-polarised, light settings) and 5.3 min (48 atoms, 5×5×5 k-mesh) on 16 vCPUs (Intel Xeon).", "r²SCAN relaxation (6 atoms, 7×7×7 k-mesh, spin-polarised, 4 steps): 23 s on 4 vCPUs (Intel Xeon).", "r²SCAN relaxation, 2 runs (48 atoms, 60 k-points, spin-polarised, 4 steps): 8.3 to 11 min each on 16 vCPUs (Intel Xeon).", "r²SCAN single point with band energies (6 atoms, 9×9×9 k-mesh, bands at 72 k-points, spin-polarised): 25 s on 4 vCPUs (Intel Xeon).", "The learned potential PET-OMat, relaxations of the shaken end members, with the choice of their supercell (48 atoms): 26 s on 4 vCPUs (Intel Xeon).", "icet and the learned potential PET-OMat, search for a special quasirandom structure, and its relaxation to start DFT from (48 atoms): 25 s on 4 vCPUs (Intel Xeon).", "r²SCAN relaxation, unconverged, 2 runs (48 atoms, 60 k-points, spin-polarised, 6 steps): 26 to 31 min each on 16 vCPUs (Intel Xeon).", "Together these used 22 vCPU-hours.", "Its runs, timed or not, include those on its pure end members."]}}